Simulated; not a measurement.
{"material": "amorphous SiO₂/largely crystalline HfO₂ with an oxide layer of 50% B and 50% La", "family": "dipole layers between amorphous silica and largely crystalline hafnia", "design": {"dopant": "B", "codopant": "La", "share": 50}, "added_cations_1e14_per_cm2": {"B": 3.63, "La": 3.63}, "method": "Learned potentials made this structure. NEP89 quenched the two films, and PET-MAD relaxed them, and then, with every mass set to 25 u, melted the middle of the stack at 5000 K, held it at 3200 K for 4.5 ps, cooled it to 1400 K in 9 ps and then to 100 K, and relaxed it. r²SCAN at 500 eV (PAW, Γ point, dipole correction) then relaxed it for up to 12 steps, towards 0.12 eV/Å. Atoms tagged 0 stayed where the potentials put them, and those tagged 2 moved as one body. The undoped stacks' and crystalline oxides' values were calculated beforehand in the DFT code, with the same PAW files. A threshold shift is the vacuum step of a blank, which is the same stack with a layer of HfO₂, less this stack's.", "check_against_measurements": "This method missed its check: for six elements, differences between mean shifts were 0.32 V off, where 0.25 was allowed and predicting no change gives 0.44. That supports a large change's direction, and not its size. The other quantities are unchecked.", "limits": "There is no silicon channel, gate metal or fixed charge, and the layer was put at the interface by hand. The potentials have no explicit long-range electrostatics. PET-MAD's energies favour large dipoles more than r²SCAN's do, so it probably exaggerates differences between layers. The slab's free faces can set its gap. The melt's height is fixed by an assumed volume for each oxide, which the added thickness mostly repeats.", "note": "This is one small glass. Its step scatters from glass to glass by 0.6 to 1.2 V, depending on the layer, so only the mean of many is a prediction. A state's shares are as the DFT code divides it among the atoms, and another division would give other shares.", "zero_of_the_shifts": "The blank only adds HfO₂ to HfO₂, which should shift nothing, yet its vacuum step lies 0.26 ± 0.05 V from that of the stack with no layer, for an unknown cause. So the zero of these shifts is unsure by about that much, and those from the blank were mostly more negative than the measured ones.", "threshold_shift_of_all_cells_V": {"mean": -0.439, "standard_error": 0.071, "cells": 127, "mean_from_the_stack_with_no_layer": -0.179}, "r2SCAN": {"vacuum_step_hafnia_less_silica_eV": -0.647, "slab_gap_eV": 4.169, "highest_filled_state_shares": {"O": 0.93, "Si": 0.0, "Hf": 0.03, "La": 0.02, "B": 0.01}, "lowest_empty_state_shares": {"O": 0.39, "Si": 0.0, "Hf": 0.61, "La": 0.0, "B": 0.0}, "threshold_shift_V": -0.524, "largest_force_left_eV_per_angstrom": 0.077, "dopants": {"B": {"effective_coordination_number": 2.99, "oxygen_bond_angstrom": 1.376, "share_of_its_oxygens_on_Si": 0.0, "share_of_its_oxygens_on_Hf": 0.75}, "La": {"effective_coordination_number": 5.84, "oxygen_bond_angstrom": 2.442, "share_of_its_oxygens_on_Si": 0.14, "share_of_its_oxygens_on_Hf": 0.73}}, "Si_O_Si_bridges": 47, "oxygens_on_one_Si": 2, "O_O_bonds": 0}, "structure_from_the_learned_potentials": {"cell_angstrom": [10.5, 10.5, 29.0], "elements": "O O O O O Si Si O O O O O O O Si O O Si O O O Si Si Si Si O O Si O O O Si O Si O O O O O O O Si O O O Si O Si O O Si Si O O Si O Si O O Si Si O O O Si O Si O O Si O Si Hf Hf Hf Hf Hf O O O O Hf O O Hf O Hf Hf Hf O O O O Hf O Hf O O O O O O O O O O O O O O O Hf Hf O Hf O Hf O O O Hf O Hf O O O O Hf O Hf O Hf Hf Hf O O O O O O O O O Hf O O La O B La O O O B O La O B O O O B La O", "tags": "11101111001111100001111010001011000001101101100001000001001011000110000121212121212221212211122211122221221121121221221211112211111121221221221111111111111111111111", "positions_angstrom": [[2.789, 8.618, 12.639], [2.468, 7.508, 10.313], [1.983, 4.743, 10.1], [6.349, 4.383, 5.741], [7.058, 8.938, 9.349], [3.184, 7.269, 11.754], [1.185, 5.298, 11.446], [4.78, 7.296, 11.538], [3.03, 7.819, 6.093], [0.044, 4.913, 8.472], [10.342, 0.273, 9.962], [5.71, 0.062, 12.403], [8.614, 9.786, 11.668], [6.054, 5.125, 11.567], [2.37, 10.062, 11.973], [4.617, 9.996, 6.262], [5.6, 1.878, 5.747], [1.66, 4.864, 8.528], [2.139, 3.711, 7.496], [0.112, 6.459, 11.602], [7.43, 7.474, 11.486], [6.541, 3.596, 11.492], [2.465, 8.807, 9.362], [7.954, 4.515, 6.005], [6.127, 6.598, 10.964], [3.749, 8.804, 8.442], [10.024, 2.492, 7.427], [2.183, 3.877, 5.875], [6.515, 3.075, 9.936], [4.959, 3.397, 7.821], [0.78, 10.178, 12.363], [9.512, 3.174, 11.49], [3.728, 3.622, 5.445], [8.817, 10.15, 6.142], [9.662, 0.844, 5.41], [1.021, 2.878, 5.279], [1.15, 9.013, 8.44], [7.802, 6.347, 17.1], [6.267, 6.528, 9.337], [2.187, 6.271, 7.933], [8.065, 3.645, 12.055], [4.826, 1.255, 11.846], [5.723, 0.973, 8.22], [9.494, 8.344, 9.782], [2.575, 10.06, 10.387], [6.803, 7.678, 8.292], [1.872, 5.429, 5.466], [10.202, 9.527, 8.924], [5.679, 7.827, 7.123], [3.244, 0.864, 12.512], [5.149, 3.364, 6.193], [10.038, 2.383, 5.799], [9.385, 9.998, 7.643], [8.171, 4.303, 7.621], [5.798, 0.552, 6.638], [4.455, 1.662, 10.27], [9.48, 3.697, 8.369], [8.848, 3.365, 5.259], [9.67, 1.681, 12.092], [4.233, 8.568, 6.928], [8.11, 8.654, 10.586], [9.338, 3.143, 9.874], [7.244, 10.468, 6.258], [8.555, 5.945, 5.489], [9.135, 7.288, 6.208], [0.358, 3.954, 11.966], [5.366, 2.317, 9.05], [8.223, 7.359, 7.567], [0.26, 7.228, 6.386], [1.817, 6.752, 6.421], [8.934, 8.699, 5.407], [9.959, 0.226, 11.536], [0.904, 1.378, 23.305], [9.612, 1.471, 19.612], [3.498, 3.129, 22.22], [10.391, 4.728, 19.585], [8.747, 6.628, 22.196], [3.672, 2.662, 20.004], [2.382, 4.877, 21.924], [9.52, 9.061, 17.719], [7.627, 4.879, 21.912], [5.836, 1.773, 19.721], [4.869, 3.133, 23.693], [7.311, 10.123, 23.73], [6.163, 1.377, 23.316], [8.821, 10.023, 20.058], [3.499, 6.63, 22.217], [0.508, 2.82, 17.052], [8.745, 10.128, 22.196], [2.056, 3.126, 23.741], [4.89, 0.442, 15.741], [0.845, 2.711, 19.326], [6.25, 7.046, 19.452], [6.164, 4.878, 23.313], [10.114, 3.128, 23.672], [0.908, 4.876, 23.306], [4.013, 8.198, 17.784], [1.555, 9.59, 15.789], [5.628, 5.337, 17.502], [4.909, 1.385, 21.734], [4.909, 8.379, 21.733], [7.312, 6.629, 23.727], [2.054, 6.629, 23.733], [3.532, 10.16, 20.077], [7.628, 8.378, 21.909], [10.156, 1.382, 21.715], [7.665, 1.495, 18.887], [8.962, 3.314, 20.17], [10.156, 8.382, 21.717], [1.514, 6.59, 15.26], [6.464, 8.853, 17.188], [6.165, 8.376, 23.311], [5.68, 7.161, 16.645], [7.312, 3.13, 23.729], [0.908, 8.38, 23.304], [3.424, 6.859, 20.046], [3.497, 10.132, 22.216], [4.868, 10.132, 23.688], [0.387, 1.621, 15.361], [2.053, 10.129, 23.737], [4.887, 8.526, 19.577], [9.108, 6.368, 19.846], [7.673, 10.085, 18.113], [6.126, 10.109, 19.559], [10.115, 6.63, 23.671], [4.868, 6.63, 23.693], [0.8, 10.433, 19.653], [10.369, 8.679, 19.505], [1.831, 5.298, 19.2], [2.389, 1.2, 19.394], [1.43, 7.596, 18.902], [7.171, 5.446, 18.876], [8.745, 3.129, 22.197], [9.991, 10.345, 15.985], [2.38, 1.381, 21.922], [10.156, 4.877, 21.719], [4.439, 8.018, 15.19], [2.383, 8.382, 21.923], [4.906, 4.883, 21.734], [4.333, 2.702, 15.952], [10.112, 10.134, 23.67], [7.627, 1.378, 21.918], [9.929, 1.196, 17.663], [2.794, 8.033, 16.209], [7.01, 7.186, 15.07], [5.505, 2.679, 12.365], [3.9, 4.018, 17.981], [2.289, 1.72, 17.462], [2.26, 6.596, 19.375], [6.65, 9.654, 14.569], [7.958, 0.264, 16.2], [6.226, 3.726, 19.461], [1.69, 4.212, 16.054], [2.066, 5.518, 15.95], [5.095, 1.603, 17.881], [2.684, 1.253, 15.024], [9.802, 4.25, 17.771], [4.892, 1.579, 16.511], [2.51, 5.896, 12.326], [9.272, 9.283, 14.48], [3.151, 5.966, 16.689], [8.06, 6.496, 15.743], [10.302, 7.351, 13.728], [9.133, 6.071, 15.082]]}, "structure_after_r2SCAN": {"cell_angstrom": [10.5, 10.5, 29.0], "elements": "O O O O O Si Si O O O O O O O Si O O Si O O O Si Si Si Si O O Si O O O Si O Si O O O O O O O Si O O O Si O Si O O Si Si O O Si O Si O O Si Si O O O Si O Si O O Si O Si Hf Hf Hf Hf Hf O O O O Hf O O Hf O Hf Hf Hf O O O O Hf O Hf O O O O O O O O O O O O O O O Hf Hf O Hf O Hf O O O Hf O Hf O O O O Hf O Hf O Hf Hf Hf O O O O O O O O O Hf O O La O B La O O O B O La O B O O O B La O", "tags": "11101111001111100001111010001011000001101101100001000001001011000110000121212121212221212211122211122221221121121221221211112211111121221221221111111111111111111111", "positions_angstrom": [[2.757, 8.655, 12.596], [2.471, 7.511, 10.299], [1.969, 4.75, 10.103], [6.349, 4.383, 5.741], [7.035, 8.972, 9.297], [3.167, 7.29, 11.752], [1.168, 5.351, 11.442], [4.764, 7.307, 11.535], [3.03, 7.819, 6.093], [0.044, 4.913, 8.472], [10.321, 0.305, 9.92], [5.619, 0.107, 12.065], [8.563, 9.852, 11.598], [6.059, 5.137, 11.537], [2.346, 10.094, 11.944], [4.617, 9.996, 6.262], [5.6, 1.878, 5.747], [1.66, 4.864, 8.528], [2.139, 3.711, 7.496], [0.124, 6.534, 11.539], [7.418, 7.514, 11.447], [6.505, 3.598, 11.478], [2.465, 8.813, 9.361], [7.954, 4.515, 6.005], [6.111, 6.62, 10.965], [3.749, 8.804, 8.442], [10.024, 2.492, 7.427], [2.183, 3.877, 5.875], [6.506, 3.031, 9.936], [4.959, 3.397, 7.821], [0.743, 10.174, 12.284], [9.487, 3.219, 11.494], [3.728, 3.622, 5.445], [8.817, 10.15, 6.142], [9.662, 0.844, 5.41], [1.021, 2.878, 5.279], [1.15, 9.013, 8.44], [7.69, 7.027, 16.808], [6.259, 6.544, 9.336], [2.187, 6.271, 7.933], [8.021, 3.62, 12.063], [4.704, 1.33, 11.697], [5.723, 0.973, 8.22], [9.47, 8.363, 9.783], [2.574, 10.08, 10.36], [6.803, 7.678, 8.292], [1.872, 5.429, 5.466], [10.202, 9.527, 8.924], [5.679, 7.827, 7.123], [3.166, 0.952, 12.426], [5.149, 3.364, 6.193], [10.038, 2.383, 5.799], [9.385, 9.998, 7.643], [8.171, 4.303, 7.621], [5.798, 0.552, 6.638], [4.292, 1.808, 10.164], [9.48, 3.697, 8.369], [8.848, 3.365, 5.259], [9.689, 1.72, 12.066], [4.233, 8.568, 6.928], [8.066, 8.702, 10.541], [9.318, 3.172, 9.879], [7.244, 10.468, 6.258], [8.555, 5.945, 5.489], [9.135, 7.288, 6.208], [0.328, 4.013, 11.971], [5.345, 2.332, 9.024], [8.223, 7.359, 7.567], [0.26, 7.228, 6.386], [1.817, 6.752, 6.421], [8.934, 8.699, 5.407], [9.929, 0.268, 11.49], [0.717, 2.104, 22.941], [9.406, 2.194, 19.254], [3.311, 3.854, 21.856], [10.198, 5.466, 19.236], [8.56, 7.354, 21.833], [3.478, 3.375, 19.641], [2.195, 5.602, 21.561], [9.388, 9.786, 17.359], [7.44, 5.604, 21.548], [5.641, 2.434, 19.343], [4.682, 3.858, 23.33], [7.124, 10.848, 23.366], [5.976, 2.102, 22.952], [8.641, 10.732, 19.69], [3.312, 7.355, 21.854], [0.305, 3.548, 16.715], [8.558, 10.853, 21.832], [1.869, 3.851, 23.377], [4.732, 1.17, 15.329], [0.646, 3.444, 18.994], [5.95, 7.724, 18.815], [5.977, 5.603, 22.95], [9.926, 3.853, 23.308], [0.721, 5.601, 22.943], [3.844, 9.029, 17.452], [1.471, 10.408, 15.445], [5.574, 5.849, 17.031], [4.722, 2.11, 21.371], [4.722, 9.104, 21.369], [7.125, 7.354, 23.364], [1.867, 7.354, 23.37], [3.366, 10.908, 19.717], [7.441, 9.103, 21.545], [9.969, 2.107, 21.351], [7.481, 2.19, 18.513], [8.753, 4.051, 19.804], [9.969, 9.108, 21.353], [1.324, 7.313, 15.084], [6.371, 9.535, 16.733], [5.978, 9.101, 22.948], [5.46, 7.798, 16.45], [7.125, 3.855, 23.366], [0.721, 9.105, 22.941], [3.222, 7.587, 19.681], [3.31, 10.857, 21.853], [4.681, 10.857, 23.325], [0.204, 2.381, 15.017], [1.866, 10.854, 23.374], [4.669, 9.266, 19.243], [8.927, 7.114, 19.514], [7.525, 10.78, 17.715], [5.968, 10.777, 19.164], [9.928, 7.355, 23.307], [4.681, 7.355, 23.329], [0.621, 11.148, 19.313], [10.197, 9.392, 19.152], [1.625, 6.039, 18.825], [2.178, 1.936, 19.035], [1.269, 8.346, 18.488], [6.998, 6.063, 18.481], [8.558, 3.854, 21.833], [9.863, 11.037, 15.634], [2.193, 2.106, 21.558], [9.969, 5.602, 21.355], [4.305, 8.732, 14.925], [2.196, 9.107, 21.56], [4.719, 5.608, 21.37], [4.188, 3.424, 15.589], [9.925, 10.859, 23.307], [7.44, 2.103, 21.555], [9.785, 1.9, 17.327], [2.643, 8.821, 15.883], [6.724, 7.679, 14.795], [5.4, 2.714, 12.307], [3.738, 4.689, 17.618], [2.11, 2.473, 17.11], [2.068, 7.332, 18.987], [6.503, 10.164, 14.355], [7.853, 0.977, 15.831], [6.025, 4.386, 19.114], [1.6, 4.965, 15.848], [1.959, 6.276, 15.746], [4.914, 2.274, 17.502], [2.51, 2.072, 14.659], [9.578, 4.956, 17.442], [4.735, 2.278, 16.123], [2.507, 5.908, 12.318], [9.194, 9.787, 14.262], [3.087, 6.744, 16.415], [7.789, 7.013, 15.429], [10.059, 7.739, 13.495], [8.791, 6.477, 14.721]]}, "run_times": ["melt and quench of 2 cells with the learned potential PET-MAD, 64 runs (164 atoms): 2,577 to 6,967 s each on 4 vCPUs (AMD EPYC, Intel Xeon).", "r²SCAN relaxation, 128 runs (164 atoms): 108 to 1,309 s each on 16 vCPUs (AMD EPYC, Intel Xeon).", "HSE06 single point, 4 runs (164 atoms): 462 to 639 s each on 16 vCPUs (AMD EPYC)."]}